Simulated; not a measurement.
{"formula": "CaLaAl3O7", "space_group": "P2_1", "property": "spin–orbit splittings at the band edges", "method": {"name": "r²SCAN with spin–orbit coupling", "program": "dft", "known_error": "In our tests on 11 semiconductors with no atom heavier than tellurium, r²SCAN's split-off energies were typically 5% under the measured ones (in Carrier and Wei, arXiv:cond-mat/0403409), while its gaps are usually too narrow, and its spin splittings have had only one test against measurement (Sakano et al., arXiv:1205.3005)."}, "notes": ["The bands, and so the gap, were made self-consistent with spin–orbit coupling, with no atom moved.", "Coordinates of k are in the reciprocal axes of the conventional cell.", "The remaining notes are on the crystal's structure and ground state.", "The gap in r²SCAN is typically 20 to 30% too narrow, by our tests."], "caution": "The crystal's structure or ground state is in some doubt; see the notes after the results.", "structure": {"cell": {"a": 5.158, "b": 7.807, "c": 7.796, "beta": 90.33}, "sites": [["Ca", "2a", 0.0209, 0, 0.4196], ["La", "2a", 0.0043, 0.6762, 0.0959], ["Al", "2a", 0.4636, 0.194, 0.5991], ["Al", "2a", 0.4579, 0.4813, 0.8853], ["Al", "2a", 0.5007, 0.8364, 0.757], ["O", "2a", 0.2064, 0.9734, 0.1057], ["O", "2a", 0.2004, 0.6922, 0.3877], ["O", "2a", 0.3109, 1.0043, 0.6728], ["O", "2a", 0.298, 0.4148, 0.0762], ["O", "2a", 0.3174, 0.233, 0.4002], ["O", "2a", 0.3061, 0.6799, 0.8534], ["O", "2a", 0.3183, 0.3487, 0.7311]], "relaxed_in": "r²SCAN", "starting_structure": "a calculated one from the Materials Project"}, "values": {"r²SCAN_gap_without_the_coupling_eV": 5.01, "r²SCAN_gap_with_the_coupling_eV": 5.01, "valence_top_at": "near k = (0.5, 0.25, −0.5)", "conduction_bottom_at": "Γ", "valence_spin_splitting_meV": 9, "conduction_spin_splitting_meV": 0, "conduction_spin_splitting_coefficient_α_eV_Å": "under 0.05"}, "ground_state": {"method": "r²SCAN", "program": "dft", "energy_above_hull_meV_per_atom": 10, "magnetic_order": "none"}, "notes_on_the_results": {"notes": ["Without the coupling, neither edge is a threefold level that lies clear of the other bands, so no split-off energy is given.", "Spins at the valence edge: the band's two branches lie 9.0 meV apart. The edge is a valley away from the k-points at which time reversal makes them meet, so it has no linear coefficient.", "Spins at the conduction edge: the band's two branches lie within 1 meV of each other. Near Γ they have no splitting that is linear in k, or one with a coefficient under 0.05 eV Å.", "The remaining notes are on the crystal's structure and ground state.", "Learned potentials relaxed some other structures of this formula and put them higher, and DFT didn't calculate them, so one may still be lower."]}, "run_times": {"this_property": ["r²SCAN+SOC single point with band energies (24 atoms, 36 k-points, with a search for the band edges over many further k-points): 98 s on 16 vCPUs (AMD EPYC)."]}}